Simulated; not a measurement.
{"defect": "a dangling bond on Si, backed by two Si and one O", "passivant": "O", "place": "0.8 Å into the Si₀.₇₅Ge₀.₂₅ from interface 2, strained Si₀.₇₅Ge₀.₂₅(001) under SiO₂", "stack": "SiO₂ on strained Si₀.₇₅Ge₀.₂₅(001)", "series": ["one dangling bond's passivants (at H111, a dangling bond on Si, backed by two Si and one O) in a stack of SiO₂ on strained Si₀.₇₅Ge₀.₂₅(001), by the passivant", "O on the dangling bonds in a stack of SiO₂ on strained Si₀.₇₅Ge₀.₂₅(001)"], "model": "The clean cell has 208 atoms and is 10.9 × 10.9 Å in the plane. It repeats 18 Å of Si₀.₇₅Ge₀.₂₅ and 12 Å of amorphous SiO₂, with no vacuum. In the plane the Si₀.₇₅Ge₀.₂₅ has r²SCAN's lattice constant of Si (a = 5.444 Å). The alloy is ordered, but its atoms that bond to the film's anions are all Si, and so are those that bear H. Its band edges are those of a 16-atom cell of another order, which in r²SCAN lay within 0.06 eV (about 10% of the gap) of the mean of six random 64-atom ones. The film is one small, fully bonded network of about 2.2 g/cm³, which stands in for the glass. The channel's atoms with one, two and three bonds to O number 2, 5 and 2 at interface 1, and 2, 5 and 0 at interface 2. The cell has the bonds of a model of SiO₂ on Si(001). That is one of 48 networks that were annealed by switching bonds under a model of springs, with six H atoms on chosen sorts of site. The learned potential PET-MAD relaxed the lowest, and r²SCAN chose among eight for a low energy, a clean gap, a small field in the channel and a usual density. The cell was aged until 47 anneals and pushes with PET-MAD proposed nothing that r²SCAN put 0.01 eV lower. r²SCAN then relaxed its atoms and its period. A real interface has many local structures, and this is only one. The disorder of so small a cell leaves a built-in field of about 0.5 V/nm in the film, in HSE06, which shifts its levels with depth. The alloy's order has two planes of pure Si and two of half Ge in turn, which a trend with depth will follow. The three planes beside interface 2 have no Ge.", "method": "Plane-wave PAW DFT in our DFT code, with waves that fade out about a cutoff of 510 eV and end at 561, the one k-point (¼, ¼, ¼) and 0.01 eV of Gaussian smearing. The meta-GGA r²SCAN and the screened hybrid HSE06 each relaxed all the atoms, at a fixed lattice. The learned potential PET-MAD, which knows no charge, relaxed 11 starts of the bare defect and 42 with the passivant, and proposed their forms. Rough neutral single points, and then the relaxed states' orbitals, suggested which charges could be stable with the Fermi level between about -1.6 and 2.5 eV on HSE06's scale below. No charge past ±4 was tried, nor past ±2 in a cell that differs from the clean one only by an O atom or an added H. r²SCAN relaxed the likeliest forms, and any that were built by rule, with the charge +1, 0 or −1 when bare and +1, 0 or −1 with the passivant. In each charge that the passivated one held, it also relaxed any new form among the lowest two that another learned potential found from those forms and 32 or more distortions. For the passivated defect that search had two rounds, whose starts and forms are counted together, repeats included. The second had more and other distortions, and handed up to twice as many forms to r²SCAN. HSE06 relaxed the lowest of them, and further starts. Each charge's lowest state was then solved again with a free spin and a search for lower electronic states. A charge counts only if it stays at the defect, and its periodic images are removed by this study's own solution of Komsa and Pasquarello's model for layered dielectrics. The single points are only of the charges that HSE06 holds. So small a cell can't show a shallow level. A layer's band edges are calculated apart, in the same functional on a k-mesh, and lined up by the potential at its inner atoms. They are the bulk material's, and lack a thin layer's confinement, though a monolayer's are those of the lone sheet. A crystal's have r²SCAN's shift from spin–orbit coupling, which nothing else has, and a glass's lie in the tails of its bands. No energy has vibrations or temperature.", "known_errors": "Against 10 measured activation energies of H₂'s reaction with dangling bonds and of the H's loss, with zero-point terms, HSE06 was 0.35 eV off on average (16% of their size). That missed our marks, but beat predicting no change between like cases. The others' mean misses were: HISS 0.36 eV (17%), r²SCAN 0.39 eV (18%). At the Si and Ge of a channel, its barriers counted from H₂ in the gas were on average 0.33 eV too low (21%), and its energies to free an H atom 0.48 eV too high (18%). Some of the measured barriers count from H₂ dissolved in the oxide, which could move that first error by 0.1 eV (6%) either way. Those are all in Si, SiGe, SiC or SiO₂, and no other material's, passivant's or step's energy was checked. r²SCAN's anharmonic X–H stretches were on average 2.6% from 12 measured ones, some of them on free surfaces. That failed our check, as it did no better between like cases than predicting no change. Against 10 measured levels of dangling bonds at Si and SiC under SiO₂, HSE06 was 0.58 eV off on average (28% of the gap). That failed our check, as it did no better between like cases than predicting no change. On Si its +1/0 levels were on average 0.31 eV too low (28%), and its 0/−1 levels 0.13 eV too high (12%). On SiC those of a C adatom over a second-layer C, which may not be the measured centre, were 2.01 eV too high (62%). Against 46 measured levels of main-group defects in bulk crystals, placed in the middle of such stacks' channels, HSE06 gave a value for 43, and was 0.13 eV off on average (7% of the gap). That missed our marks, but beat predicting no change between like cases. Against 24 measured levels of transition metals placed likewise, HSE06 was 0.18 eV off on average (13% of the gap). That passed our check. Against 9 measured levels in insulators, which are less surely assigned, HSE06 gave a value for 7, and was 0.54 eV off on average (8% of the insulator's calculated gap), mostly too low. That missed our marks, but beat predicting no change between like cases. Against 36 measured valence offsets at insulators, HSE06 was 0.73 eV off on average (36% of their size), mostly too low. That missed our marks, but beat predicting no change between like cases. HSE06's isotropic hyperfine couplings were a median of 22% from 9 measured ones. That missed our marks, but beat predicting no change between like cases. A 4×4 k-mesh moved r²SCAN's formation energies of seven defects by up to 0.03 eV (about 1%) in a stack on Si that is 12 Å wide, and a Si vacancy's by 0.18 eV (about 5%) in one of 11 Å. The search for forms had one round unless the method says two, and it can miss a lower one, above all in a glass. After one round, a harder search put some charge over 0.1 eV lower in r²SCAN in 18 of 70 random defects, by 0.55 eV on average (19% of those formation energies) and up to 1.3. After two, a third round did so in 8 of 50 others, by 0.47 eV on average (23% of those formation energies) and up to 1.0. A state with fewer than two unpaired electrons had our DFT code's light search for lower electronic states, and its standard one lowered none of 180 such states. In 139 defects, VASP's r²SCAN levels on the same structures differed by 0.02 eV on average (0.8% of the first layer's HSE06 gap). In 73 cases drawn at random, a wider search from another seed found a passivated form over 0.1 eV lower in r²SCAN for 21, by up to 3.44 eV (74% of its binding energy). In 69 cases, VASP's r²SCAN binding energy on the same structures differed by 0.03 eV on average (0.5%).", "notes": ["The stack was built round an H atom at this site, so a larger passivant may have less room than one that was there as the insulator grew.", "In each charge the search preferred forms in which the passivant stays as a cap on that atom. One with other bonds can be lower.", "In HSE06 the passivant isn't only a cap, as it also bonds to other atoms: in charge +1, 0 and −1, Si2. Such a charge's energies aren't those of one bond.", "At a level outside the gap of Si₀.₇₅Ge₀.₂₅, one of the two charges would in time give its carrier to those bands. It stays at the defect here, since this thin cell's gap is wider or its own atoms hold it."], "conventions": "Edges, levels and orbitals count from each functional's own valence edge of Si₀.₇₅Ge₀.₂₅, where that layer comes nearest to the bare defect. A built-in field makes that edge vary with depth, which moves any energy that changes the charge. A binding energy is what it takes to remove the passivant, and a reaction energy is negative where passivation gives energy off. An energy at an edge or at mid-gap has the Fermi level there in Si₀.₇₅Ge₀.₂₅, and each defect in its lowest held charge. Atoms keep their numbers in the clean stack, added ones follow those, and z runs across the layers. Each near atom is at its periodic image nearest the defect, so a bond may cross the cell's edge. An IAO charge is an atom's charge in our DFT code's intrinsic atomic orbitals.", "band_edges_eV": {"HSE06": {"Si₀.₇₅Ge₀.₂₅": {"valence": 0.0, "conduction": 0.91}, "amorphous SiO₂": {"valence": -4.39, "conduction": 3.08}}, "HISS": {"Si₀.₇₅Ge₀.₂₅": {"valence": 0.0, "conduction": 1.17}, "amorphous SiO₂": {"valence": -4.91, "conduction": 3.64}}, "TASK": {"Si₀.₇₅Ge₀.₂₅": {"valence": 0.0, "conduction": 0.84}, "amorphous SiO₂": {"valence": -4.13, "conduction": 4.37}}, "r²SCAN": {"Si₀.₇₅Ge₀.₂₅": {"valence": 0.0, "conduction": 0.57}, "amorphous SiO₂": {"valence": -3.77, "conduction": 2.59}}, "G₀W₀ from HSE06, in the bulk crystal, on HSE06's scale, with no like correction to the defect's levels": {"known_error": "G₀W₀'s edges aren't shown to be better than the hybrids'. It has no vertex terms or vibrations, its gap of Si is 1.41 eV, or 26% over the 1.12 measured at room temperature, and a start from r²SCAN made seven crystals' gaps 6 to 15% narrower.", "Si₀.₇₅Ge₀.₂₅": {"valence": -0.55, "conduction": 0.63}}}, "binding_energy_eV": {"against a free O atom": {"with both in charge +1": {"HSE06": 5.4, "HISS": 5.26, "r²SCAN": 6.02}, "with both in charge 0": {"HSE06": 5.82, "HISS": 5.73, "r²SCAN": 6.26}, "with both in charge −1": {"HSE06": 6.71, "HISS": 6.83, "r²SCAN": 7.1}, "at the valence edge": {"HSE06": 5.51, "HISS": 5.31, "r²SCAN": 6.2}, "at mid-gap": {"HSE06": 6.11, "HISS": 5.96, "r²SCAN": 6.49}, "at the conduction edge": {"HSE06": 6.56, "HISS": 6.55, "r²SCAN": 6.78}}}, "reaction_energy_at_mid-gap_eV": {"exchanging atoms with O₂ molecules": {"HSE06": -3.39, "HISS": -3.43, "r²SCAN": -3.66}, "from H₂O, giving off H₂": {"HSE06": -0.78, "HISS": -0.67, "r²SCAN": -1.18}}, "effect on the gap of Si₀.₇₅Ge₀.₂₅": {"bare, it has a deep level in the gap; with the passivant, it has a deep level in the gap": ["HSE06", "HISS", "TASK", "r²SCAN"]}, "lowest_held_charges_as_the_Fermi_level_rises_through_that_gap": {"bare": {"HSE06": ["+1", "0"], "HISS": ["+1", "0"], "TASK": ["+1", "0"], "r²SCAN": ["+1", "0"]}, "passivated": {"HSE06": ["0", "−1"], "HISS": ["0", "−1"], "TASK": ["0", "−1"], "r²SCAN": ["0", "−1"]}}, "charge_transition_levels_eV": {"bare": {"+1/0": {"HSE06": 0.31, "HISS": 0.42, "TASK": 0.11, "r²SCAN": 0.06}, "0/−1": {"HSE06": 1.05, "HISS": 1.46, "TASK": 1.04, "r²SCAN": 0.9}}, "passivated": {"+1/0": {"HSE06": -0.11, "HISS": -0.06, "TASK": -0.22, "r²SCAN": -0.18}, "0/−1": {"HSE06": 0.17, "HISS": 0.36, "TASK": 0.03, "r²SCAN": 0.05}}}, "agreement_of_the_functionals": {"spread_of_the_binding_energy_at_mid-gap": "0.53 eV, or 9% of HSE06's binding energy", "all_give_the_reaction_with_the_elements_one_sign": true}, "bare_at_mid-gap_in_HSE06": [{"charge": "0", "net_spin_moment_mu_B": 1, "atoms": [{"atom": "Si1", "bonds_angstrom": {"O154": 1.634, "Si10": 2.321, "Si9": 2.327}, "bond_angles_degrees": [109.9, 110.3, 117.2], "iao_charge": 0.55, "iao_charge_in_the_clean_stack": 0.69}], "largest_move_of_a_host_atom_angstrom": {"within 5 Å": 0.39, "beyond": 0.07}, "hirshfeld_spins": {"Si1": 0.53}, "hyperfine_couplings_MHz": [{"atom": "Si1", "isotope": "Si-29", "isotropic": -474.5, "principal_values": [-604.9, -411.6, -407.0]}, {"atom": "Si22", "isotope": "Si-29", "isotropic": -43.3, "principal_values": [-53.4, -39.0, -37.5]}, {"atom": "O187", "isotope": "O-17", "isotropic": -42.9, "principal_values": [-51.1, -38.8, -38.7]}, {"atom": "Si9", "isotope": "Si-29", "isotropic": -32.5, "principal_values": [-42.6, -29.0, -25.9]}], "localised_orbitals": [{"eV": -0.06, "spin": "up", "filling": 1.0, "share_on_the_near_atoms": 0.81, "largest_shares": {"Si1": 0.41, "Si9": 0.08, "Si10": 0.07, "O154": 0.06}}], "included_correction_for_periodic_images_eV": 0.0}], "passivated_in_HSE06": [{"charge": "+1", "net_spin_moment_mu_B": 0, "atoms": [{"atom": "O209", "bonds_angstrom": {"Si2": 1.659, "Si1": 1.689}, "bond_angles_degrees": [132.8], "iao_charge": -0.89}, {"atom": "Si1", "bonds_angstrom": {"O154": 1.639, "O209": 1.689, "Si9": 2.331, "Si10": 2.363}, "bond_angles_degrees": [96.0, 105.7, 110.5, 111.1, 115.4, 118.1], "iao_charge": 1.07, "iao_charge_in_the_clean_stack": 0.69}, {"atom": "Si2", "bonds_angstrom": {"O187": 1.624, "O175": 1.656, "O209": 1.659, "Si13": 2.348}, "bond_angles_degrees": [96.0, 101.1, 105.6, 111.6, 116.9, 121.0], "iao_charge": 1.39, "iao_charge_in_the_clean_stack": 1.05}, {"atom": "Si12", "bonds_angstrom": {"Si20": 2.334, "Si17": 2.339, "Si3": 2.368}, "bond_angles_degrees": [107.2, 115.3, 124.5], "iao_charge": 0.05, "iao_charge_in_the_clean_stack": -0.17}], "new_bonds_angstrom": {"Si1–O209": 1.69, "Si2–O209": 1.66}, "broken_bonds_angstrom": {"Si2–Si12": 3.29}, "largest_move_of_a_host_atom_angstrom": {"within 5 Å": 1.02, "beyond": 0.42}, "localised_orbitals": [{"eV": 0.1, "spin": "both", "filling": 0.0, "share_on_the_near_atoms": 0.48, "largest_shares": {"Si12": 0.33}}], "included_correction_for_periodic_images_eV": -0.01}, {"charge": "0", "net_spin_moment_mu_B": 1, "atoms": [{"atom": "O209", "bonds_angstrom": {"Si1": 1.671, "Si2": 1.676}, "bond_angles_degrees": [136.5], "iao_charge": -0.89}, {"atom": "Si1", "bonds_angstrom": {"O154": 1.641, "O209": 1.671, "Si9": 2.33, "Si10": 2.365}, "bond_angles_degrees": [95.9, 105.6, 110.0, 112.5, 116.1, 116.6], "iao_charge": 1.07, "iao_charge_in_the_clean_stack": 0.69}, {"atom": "Si12", "bonds_angstrom": {"Si20": 2.352, "Si17": 2.363, "Si3": 2.383}, "bond_angles_degrees": [103.1, 110.9, 117.8], "iao_charge": -0.1, "iao_charge_in_the_clean_stack": -0.17}, {"atom": "Si2", "bonds_angstrom": {"O187": 1.653, "O175": 1.674, "O209": 1.676, "Si13": 2.363}, "bond_angles_degrees": [92.8, 94.9, 100.6, 112.0, 119.0, 125.6], "iao_charge": 1.33, "iao_charge_in_the_clean_stack": 1.05}], "new_bonds_angstrom": {"Si1–O209": 1.67, "Si2–O209": 1.68}, "broken_bonds_angstrom": {"Si2–Si12": 2.89}, "largest_move_of_a_host_atom_angstrom": {"within 5 Å": 0.95, "beyond": 0.36}, "hirshfeld_spins": {"Si12": 0.36, "Si2": 0.09, "Si13": 0.06}, "hyperfine_couplings_MHz": [{"atom": "Si12", "isotope": "Si-29", "isotropic": -148.9, "principal_values": [-255.1, -96.2, -95.3]}, {"atom": "Si13", "isotope": "Si-29", "isotropic": -18.9, "principal_values": [-38.1, -10.1, -8.5]}, {"atom": "O209", "isotope": "O-17", "isotropic": -29.2, "principal_values": [-37.8, -25.0, -24.8]}, {"atom": "Si2", "isotope": "Si-29", "isotropic": 28.4, "principal_values": [15.0, 34.2, 36.1]}], "localised_orbitals": [{"eV": 0.63, "spin": "down", "filling": 0.0, "share_on_the_near_atoms": 0.55, "largest_shares": {"Si12": 0.31, "Si2": 0.07, "Si13": 0.06, "Si3": 0.05}}], "included_correction_for_periodic_images_eV": 0.0}, {"charge": "−1", "net_spin_moment_mu_B": 0, "atoms": [{"atom": "O209", "bonds_angstrom": {"Si1": 1.638, "Si2": 1.738}, "bond_angles_degrees": [142.4], "iao_charge": -0.91}, {"atom": "Si1", "bonds_angstrom": {"O209": 1.638, "O154": 1.646, "Si9": 2.33, "Si10": 2.362}, "bond_angles_degrees": [95.4, 105.6, 109.8, 113.1, 116.0, 116.8], "iao_charge": 1.08, "iao_charge_in_the_clean_stack": 0.69}], "new_bonds_angstrom": {"Si1–O209": 1.64, "Si2–O209": 1.74}, "largest_move_of_a_host_atom_angstrom": {"within 5 Å": 0.88, "beyond": 0.25}, "included_correction_for_periodic_images_eV": 0.06, "near_atoms_angstrom": {"O209": [0.38, 0.63, -0.17], "Si1": [-0.45, -0.74, 0.17], "O154": [-1.09, -1.56, -1.1], "Si2": [1.97, 1.33, -0.14], "Si9": [-1.98, 0.28, 1.61], "O187": [2.41, 0.09, -1.24], "Si10": [0.83, -2.32, 1.36], "Si17": [-0.53, 1.76, 2.73], "O156": [-2.55, 1.85, -1.0], "O178": [0.65, 0.01, -3.32], "Si12": [0.86, 3.03, 1.25], "Si133": [2.2, 0.04, -2.82], "Si18": [2.21, -1.0, 2.76], "Si6": [-3.5, 1.39, 0.25], "Si129": [-2.09, -2.42, -2.04], "Si13": [3.53, 0.36, 1.37], "O207": [-0.89, 2.2, -2.99], "O175": [2.74, 2.56, -1.06], "Si139": [-1.96, 2.94, -2.02]}}], "higher_forms_with_the_passivant": {"charge +1": {"r²SCAN": [{"eV_higher": 1.06, "net_spin_moment_mu_B": 0, "new_bonds_angstrom": {"Si1–O209": 1.67, "Si2–Si133": 2.3, "Si2–O209": 1.65, "Si13–O187": 1.65}, "broken_bonds_angstrom": {"Si2–Si12": 3.46, "Si2–Si13": 3.11, "Si133–O187": 3.64}}]}, "charge 0": {"r²SCAN": [{"eV_higher": 1.03, "net_spin_moment_mu_B": 1, "new_bonds_angstrom": {"Si1–O209": 1.67, "Si2–Si133": 2.29, "Si2–O209": 1.65, "Si13–O187": 1.64}, "broken_bonds_angstrom": {"Si2–Si12": 3.34, "Si2–Si13": 3.13, "Si133–O187": 3.59}}]}, "charge −1": {"r²SCAN": [{"eV_higher": 0.85, "net_spin_moment_mu_B": 0, "new_bonds_angstrom": {"Si1–O209": 1.61, "Si2–Si133": 2.39, "Si2–O209": 1.8, "Si5–O187": 1.61, "Si13–O187": 1.65}, "broken_bonds_angstrom": {"Si2–O187": 3.08, "Si5–Si13": 3.08, "Si133–O187": 3.61}}, {"eV_higher": 1.1, "net_spin_moment_mu_B": 0, "new_bonds_angstrom": {"Si1–O209": 1.61, "Si2–Si133": 2.34, "Si2–O209": 1.77, "Si13–O187": 1.61}, "broken_bonds_angstrom": {"Si2–Si13": 3.16, "Si133–O187": 3.16}}]}}, "run_times": ["r²SCAN relaxation in our DFT code, 11 runs (207 to 208 atoms): 37 to 151 s each on 16 vCPUs (AMD EPYC).", "search of the defect's forms with the learned potential PET-MAD, 3 runs (207 to 208 atoms): 125 to 272 s each on 16 vCPUs (AMD EPYC, Intel Xeon).", "r²SCAN single point with a search for lower states in our DFT code, 4 runs (207 to 208 atoms): 79 to 110 s each on 16 vCPUs (AMD EPYC).", "r²SCAN rough single points on the proposed forms in our DFT code, 4 runs (207 to 208 atoms): 13 to 92 s each on 16 vCPUs (AMD EPYC, Intel Xeon 6975P-C).", "HSE06 relaxation in our DFT code, 4 runs (207 to 208 atoms): 206 to 392 s each on 16 vCPUs (AMD EPYC).", "HSE06 single point with a search for lower states in our DFT code, 4 runs (208 atoms): 31 to 35 s each on one H100.", "HSE06 relaxation in our DFT code (207 atoms): 24 s on one H200.", "HSE06 single point with a search for lower states in our DFT code, 3 runs (207 atoms): 31 to 36 s each on one H200.", "HISS single point with a search for lower states in our DFT code, 4 runs (207 to 208 atoms): 46 to 58 s each on one H200.", "TASK single point with a search for lower states in our DFT code, 4 runs (207 to 208 atoms): 87 to 117 s each on 16 vCPUs (AMD EPYC).", "r²SCAN relaxation in our DFT code, 10 runs (208 atoms): 10 to 15 s each on one H100.", "relaxations with a learned potential, and not DFT, 6 runs (208 atoms): 3 to 6 s each on one shared H100.", "r²SCAN single point with a search for lower states in our DFT code, 3 runs (208 atoms): 12 to 30 s each on one H100.", "HSE06 relaxation in our DFT code, 3 runs (208 atoms): 14 to 29 s each on one H100.", "HISS single point with a search for lower states in our DFT code, 3 runs (208 atoms): 44 to 53 s each on one H100.", "TASK single point with a search for lower states in our DFT code, 3 runs (208 atoms): 11 to 16 s each on one H100."]}